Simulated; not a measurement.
{"formula": "Zr2Ni2Ga", "space_group": "P4/mbm", "property": "relaxed structure and formation energy", "method": {"name": "r²SCAN", "program": "dft", "known_error": "On alloys and other crystals with few anions or none in our tests, it missed measured formation enthalpies by 0.05 eV per atom and volumes by 1.5% on average. Its competing phases and elements may have used any of our builds. Put on one zero, their energies agreed within 0.13 meV per atom in nine of ten, but about one magnetic run in fifty ended in another state."}, "notes": ["A learned potential took the relaxation's first steps, and DFT finished it. No distortion of lower symmetry was looked for, except any that an order of spins or orbitals brings, so the crystal may be unstable against one.", "The hull is built from a list of measured and predicted phases of these elements, in the same method. Most of those were relaxed by a learned potential and then loosely by DFT, which in a few left the potential's cell as it was.", "In our tests the cohesive energies of 22 transition metals missed by 0.4 eV per atom on average, and a compound carries its elements' errors in proportion.", "The states at the Fermi level are averaged over about 0.1 eV.", "The formation energy is relative to ω-Zr (lower in r²SCAN than its usual form), ferromagnetic fcc Ni and α-Ga.", "Our list of phases has no other structure of this formula, so none was compared."], "structure": {"cell": {"a": 6.961, "c": 3.312}, "sites": [["Zr", "4g", 0.1747, 0.6747, 0], ["Ni", "4h", 0.3744, 0.8744, 0.5], ["Ga", "2b", 0, 0, 0.5]], "relaxed_in": "r²SCAN", "before_relaxation": {"source": "a calculated one from the Open Quantum Materials Database", "space_group": "P4/mbm", "cell": {"a": 6.997, "c": 3.344}, "sites": [["Zr", "4g", 0.1747, 0.6747, 0], ["Ni", "4h", 0.3747, 0.8747, 0.5], ["Ga", "2b", 0, 0, 0.5]]}}, "values": {"formation_energy_eV_per_atom": -0.572, "energy_above_hull_meV_per_atom": 25, "cohesive_energy_eV_per_atom": 5.28, "band_gap_eV": 0.0, "states_at_fermi_level_per_eV_per_atom": 0.58, "unenhanced_sommerfeld_coefficient_mJ_per_K2_per_mol_of_atoms": 1.37, "density_g_per_cm3": 7.65, "volume_Å3_per_atom": 16.05, "magnetic_order": "none", "dimensions_of_bonding": 3, "is_polar": false, "nearest_neighbours_Å": {"Ni–Ni": 2.47, "Zr–Ni": 2.57, "Ni–Ga": 2.75}, "neighbours": {"Zr": "6 Ni (2 at 2.57 and 4 at 2.69 Å), 4 Ga at 3.06 Å and 2 Zr at 3.31 Å", "Ni": "1 Ni at 2.47 Å, 6 Zr (2 at 2.57 and 4 at 2.69 Å) and 2 Ga at 2.75 Å", "Ga": "4 Ni at 2.75 Å, 8 Zr at 3.06 Å and 2 Ga at 3.31 Å"}, "lowest_mixture_of_other_formulas": [{"formula": "ZrNiGa", "space_group": "P-62m", "share_of_atoms": 0.6, "formation_energy_eV_per_atom": -0.691, "structure_is_from": "the Materials Project"}, {"formula": "ZrNi", "space_group": "Cmcm", "share_of_atoms": 0.4, "formation_energy_eV_per_atom": -0.456, "structure_is_from": "the Materials Project"}], "energy_above_that_mixture_meV_per_atom": 25}, "notes_on_the_results": {"notes": ["The relaxed crystal is itself among the listed phases, one built by analogy with a form of Zr₂Ni₂In.", "No lower state came from starting with parallel or opposed spins."]}, "run_times": {"relaxation_and_ground_state": ["The learned potential PET-OMat, first guess at the structure, which DFT may not use (10 atoms): 9 s on 4 vCPUs (AMD EPYC).", "r²SCAN single point, 10 runs: from 10 s (10 atoms, 192 k-points, light settings) to 42 s (20 atoms, 96 k-points, spin-polarised, light settings) on 4 vCPUs (AMD EPYC), summing to 3.6 min.", "r²SCAN single point (20 atoms, 96 k-points, spin-polarised, light settings): 16 s on 16 vCPUs (AMD EPYC).", "r²SCAN relaxation (10 atoms, 224 k-points, 5 steps): 23 s on 4 vCPUs (AMD EPYC).", "r²SCAN single point with band energies (10 atoms, 256 k-points, bands at 158 k-points): 11 s on 16 vCPUs (AMD EPYC).", "Together these used 24 vCPU-minutes."]}}